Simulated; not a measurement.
{"formula": "CsUBS4", "space_group": "P2_1/m", "property": "magnetic ordering temperature, exchange couplings and magnons", "method": {"name": "r²SCAN fit to collinear orders' energies, with a classical Monte Carlo", "program": "The DFT code and UppASD 6.0.2", "known_error": "Our tests had too few crystals with such spins to give its error."}, "notes": ["These values belong to the calculated collinear order, which may well not be the real one, and another order would have others.", "The couplings are from the energies of collinear orders, with the relaxed crystal held. 14 runs were made, in cells of up to 28 atoms. The k-meshes have 32 to 60 points.", "The Curie–Weiss temperature is much rougher than an ordering temperature, and can have the wrong sign where couplings compete.", "With the same couplings, quantum spins S would have mean-field and Curie–Weiss temperatures (S + 1)/S times as large as these classical ones.", "The remaining notes are on the crystal's structure and ground state.", "A partly filled 5f shell has several states in r²SCAN, and a calculation can end in one that is up to 0.1 eV per atom above the lowest, with another gap and another ranking of the magnetic orders.", "The ground state's moments on uranium are the spins alone, without the orbital moments that spin–orbit coupling brings. The real moments on uranium, and their order, may be quite different, or they may vanish.", "r²SCAN puts the filled 5f levels of uranium too high and the empty ones too low, so the real gap may be much wider than r²SCAN's.", "With spin–orbit coupling a gap in r²SCAN is usually too narrow, so it needn't be nearer the real one than the gap without.", "r²SCAN can choose the wrong magnetic order, or give one to a crystal that really has none."], "caution": "Some of these results are doubtful; see the notes after them.", "structure": {"cell": {"a": 6.015, "b": 6.441, "c": 9.285, "beta": 106.47}, "sites": [["Cs", "2e", 0.2233, 0.25, 0.4366], ["U", "2e", 0.6924, 0.25, 0.9521], ["B", "2e", 0.142, 0.25, 0.8361], ["S", "2e", 0.1588, 0.25, 0.0499], ["S", "2e", 0.8299, 0.25, 0.7044], ["S", "4f", 0.311, 0.0079, 0.8003]], "relaxed_in": "r²SCAN", "starting_structure": "a calculated one from the Alexandria database"}, "values": {"curie_temperature_K": null}, "ground_state": {"method": "r²SCAN", "program": "dft", "energy_above_hull_meV_per_atom": 0, "magnetic_order": "ferromagnetic", "kind_of_order_is_decided_in_this_method": false}, "notes_on_the_results": {"notes": ["Because of the f moments of U, none of the figures below is given as a value.", "They are fitted to E = −Σ J e·e over pairs of unit vectors, so a positive J favours parallel spins. There are 5 couplings, out to 8.7 Å, which take in those of longer bonds. Of the couplings, 1 is too small to tell from none, and taken as none. The fit misses the energies by 0.02 meV per spin, where those energies span 13 meV per spin. The spins are U 2.0 μB, by the orders' net moments. Spin–orbit coupling is left out, and the functional describes the f moments of U badly, so what follows may be far from the truth.", "The chief couplings in meV, each with the first atom's number of such neighbours: U–U +5.36 (2 at 4.21 Å), +1.22 (2 at 4.79 Å), +0.35 (2 at 6.01 Å), −0.13 (2 at 6.44 Å).", "All of one atom's couplings add up to: U +13.6 meV.", "In the model this order is stable against every small turn, so no spiral, canting or other order lies lower.", "In a classical Monte Carlo (UppASD) it orders at 19 K, against 53 K in mean field. In one direction its order has next to no stiffness, since its layers or chains are hardly coupled or since couplings cancel, and a lone layer or chain of such spins never quite orders. So the Monte Carlo's figure is only an estimate: the temperature at which the order spreads across the finite sample that was simulated, or across one of its layers. Whether and where the real crystal orders would depend on its anisotropy and on quantum fluctuations, which are left out. The Curie–Weiss temperature is +53 K for these classical spins.", "Magnons, by UppASD's linear spin-wave theory without anisotropy: their band is 26 meV wide, and some spins twist almost freely, at least in one direction, so no stiffness is given for the long waves.", "The remaining notes are on the crystal's structure and ground state.", "The magnetic order is undecided, since the lowest states are too close to rank with confidence."]}, "run_times": {"this_property": ["r²SCAN single point, 14 runs (spin-polarised): from 20 s to 33 s (both of those: 28 atoms, 36 k-points) on 16 vCPUs (Intel Xeon), summing to 6.0 min.", "UppASD, classical Heisenberg Monte Carlo temperature scan with the model's ground state and spin waves (2 spins and 8 couplings per cell, supercells of some thousands of spins): 34 s on 16 vCPUs (AMD EPYC).", "Together these used 1.7 vCPU-hours."]}}